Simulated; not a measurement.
{"property": "binding energies and charge levels of a defect pair", "host": "silicon", "formula": "Si", "space_group": "Fd-3m", "defect": "Pt on a site of Si next to an interstitial Li", "symbol": "Pt_Si–Li_i", "method": "The defects' values and the gaps are calculated by DFT, and not measured. The main ones are the hybrid HSE06's, with r²SCAN's beside them where those were obtained. The program is the DFT code, a plane-wave PAW code, at 420 eV, with one mean-value k-point in each supercell. In every functional the cell is held at r²SCAN's lattice, and the host's sites and the distances between them are r²SCAN's. At each charge r²SCAN relaxed many starts in the small cell (sites, bonds made or broken, spins and random moves), and the best of those in the main cell. HSE06 then relaxed the best few at the charges that might be stable, with further starts where a carrier might settle on one atom. In the main cell the lowest states' energies add r²SCAN's change from that k-point to a 2×2×2 mesh. Charged cells have Kumagai and Oba's correction (Phys. Rev. B 89, 195205), by our own code, with the static permittivity. Band edges are the perfect crystal's in the same functional, a hybrid's from a coarse mesh plus r²SCAN's change to a fine one, and they aren't shifted to the measured gap. As a check of the size, r²SCAN's lowest structures were relaxed again in the large cell. There is no spin–orbit coupling, dispersion term or vibrational energy. Each run's spin is collinear and fixed. Open shells with no net spin were tried only on dangling bonds in a covalent crystal, or where some moments had turned over by themselves. Holes on separate anions were mostly tried only with parallel spins, so their net spin is undecided.", "known_error": "Against 60 measured levels of pairs, most of them in Si and none a deep one in an oxide, this method's HSE06 missed by 0.09 eV on average and by at most 0.42, so close levels or spins may be in the wrong order, and 14 of the 60 came out metastable or at or beyond a band's edge. Against 18 measured binding energies HSE06 missed by 0.21 eV on average and by at most 0.74, nearly always binding too strongly. Other functionals' values weren't checked against measurements. Levels in wide-gap oxides and nitrides are probably less sure, since they move with the share of exact exchange. The large cell moved about 95% of r²SCAN's levels and bindings by 0.09 eV or less, though it tends to move a layered host's further. Searching 61 defects again, with three times the random moves, found a lower state in HSE06 for 5 of them, by 0.2 to 0.5 eV, and at 7 of 183 stable charges.", "definitions": "The two parts are nearest neighbours of their kinds of site, and an interstitial lies beside its partner or on an atom beside it. A binding energy is the separate parts' energy less the pair's, so it's positive where they attract. At a fixed charge the parts share it in the cheapest way that their counted states allow, which may leave a hole (h⁺) or an electron (e⁻) to the crystal. At a given Fermi level each has its own stable charge, and electrons come and go at that level. A neutral defect is the lowest of its neutral state and its charged ones with their carriers given to the crystal, at the band's edge or self-trapped. Each charge has the lowest sites, shape and spin that were found for it, so a level may join states on unlike sites. Levels are thermodynamic. Stable charges, structures and unlabelled values are HSE06's. A level at or just beyond an edge is of a localised state, and may lie inside the real gap, above all where HSE06's is too narrow. Another functional's values are for the same charges, from its own valence band, and may lie outside its own gap. They're left out where no such state was obtained in it, or its lowest isn't counted. A state isn't counted if a carrier has over 30% of its weight spread on the far half of the atoms, so shallow, hydrogen-like levels are missing, and such a donor or acceptor shows as charged across the gap. Nor is one in which the host breaks down at an extreme charge, by joining its anions with more holes than the parts bring or by further atoms leaving their sites, though most that have a milder charge's shape do count, as do most pairs with v_O at +2. Such states weren't searched in full. A state's energy is its cell's less the perfect cell's, with its electrons exchanged at the valence band's top and no reservoir for its atoms. Its nearest atoms are in Å from its middle. An atom's moment is the spin in its share of the cell, which can be a neighbour's dangling bond's. A small v is a vacancy.", "notes_with_values_in_HSE06_unless_they_name_another_method": ["Some of these results are doubtful; see the notes after them."], "band_gap_eV": {"HSE06": 1.14, "r2SCAN": 0.77}, "binding_energies": {"at_fixed_charge": [{"reaction": "Pt_Si(0) + Li_i(+1) → Pt_Si–Li_i(+1)", "binding_eV": {"HSE06": 0.35, "r2SCAN": 0.39, "r2SCAN_in_the_large_cell": 0.39}}, {"reaction": "Pt_Si(-1) + Li_i(+1) → Pt_Si–Li_i(0)", "binding_eV": {"HSE06": 0.72, "r2SCAN": 0.7, "r2SCAN_in_the_large_cell": 0.72}}, {"reaction": "Pt_Si(-1) + Li_i(+1) + e⁻ → Pt_Si–Li_i(-1)", "binding_eV": {"HSE06": 0.99}}], "by_fermi_level_in_HSE06": [{"fermi_level": "the valence band's top", "reaction": "Pt_Si(+2) + Li_i(+1) + 2 e⁻ → Pt_Si–Li_i(+1)", "binding_eV": {"HSE06": -0.08}}, {"fermi_level": "mid-gap", "reaction": "Pt_Si(0) + Li_i(+1) + e⁻ → Pt_Si–Li_i(0)", "binding_eV": {"HSE06": 0.45}}, {"fermi_level": "the conduction band's bottom", "reaction": "Pt_Si(-1) + Li_i(+1) + e⁻ → Pt_Si–Li_i(-1)", "binding_eV": {"HSE06": 0.99}}], "between_neutral_defects_in_HSE06": {"binding_eV": {"HSE06": 1.02}, "with_their_carriers_in_the_crystal": ["Li_i(+1)"]}}, "stable_charges_in_HSE06": [1, 0, -1], "charge_transition_levels": [{"transition": "(+1/0)", "above_valence_band_eV": {"HSE06": 0.48, "r2SCAN": 0.32, "r2SCAN_in_the_large_cell": 0.34}, "below_conduction_band_in_HSE06_eV": 0.66}, {"transition": "(0/-1)", "above_valence_band_eV": {"HSE06": 0.87, "r2SCAN": 0.67, "r2SCAN_in_the_large_cell": 0.69}, "below_conduction_band_in_HSE06_eV": 0.27}], "levels_at_or_just_beyond_an_edge_in_HSE06": [{"transition": "(+2/+1)", "above_valence_band_eV": {"HSE06": 0.01, "r2SCAN": -0.1, "r2SCAN_in_the_large_cell": -0.09}, "below_conduction_band_in_HSE06_eV": 1.13}], "parts_alone": {"Pt_Si": {"stable_charges_in_HSE06": [2, 1, 0, -1], "charge_transition_levels": [{"transition": "(+2/+1)", "above_valence_band_eV": {"HSE06": 0.05, "r2SCAN": -0.06, "r2SCAN_in_the_large_cell": -0.04}, "below_conduction_band_in_HSE06_eV": 1.09}, {"transition": "(+1/0)", "above_valence_band_eV": {"HSE06": 0.38, "r2SCAN": 0.27, "r2SCAN_in_the_large_cell": 0.26}, "below_conduction_band_in_HSE06_eV": 0.76}, {"transition": "(0/-1)", "above_valence_band_eV": {"HSE06": 0.84, "r2SCAN": 0.63, "r2SCAN_in_the_large_cell": 0.67}, "below_conduction_band_in_HSE06_eV": 0.3}]}, "Li_i": {"stable_charges_in_HSE06": [1], "charge_transition_levels": []}}, "states": [{"method": "HSE06, with r²SCAN's change to the finer mesh in its energy", "charge": 3, "stable_for_fermi_levels_eV": null, "net_spin_μB": 0, "structure": "One Pt lies on a 4-fold site of Si, with 4 Si at 2.38 to 2.39 Å and 1 Li at 2.54 Å. One Li lies between the sites, with 9 Si at 2.42 to 2.76 Å and 1 Pt at 2.54 Å. Those two atoms are 2.54 Å apart.", "energy_eV": {"HSE06": -12093.598}, "of_which_Kumagai_Oba_correction_eV": 0.965}, {"method": "HSE06, with r²SCAN's change to the finer mesh in its energy", "charge": 2, "stable_for_fermi_levels_eV": null, "net_spin_μB": 1, "structure": "One Li lies between the sites, with 9 Si at 2.43 to 2.73 Å and 1 Pt at 2.53 Å. One Pt lies on a 4-fold site of Si, with 4 Si at 2.38 Å and 1 Li at 2.53 Å. Those two atoms are 2.53 Å apart. Its largest moments, in μB, are 0.24 on Si and 0.17 on Pt.", "energy_eV": {"HSE06": -12093.936}, "of_which_Kumagai_Oba_correction_eV": 0.485}, {"method": "HSE06, with r²SCAN's change to the finer mesh in its energy", "charge": 1, "stable_for_fermi_levels_eV": [0.01, 0.48], "net_spin_μB": 0, "structure": "One Li lies between the sites, with 9 Si at 2.43 to 2.73 Å and 1 Pt at 2.56 Å. One Pt lies on a 4-fold site of Si, with 4 Si at 2.36 Å and 1 Li at 2.56 Å. Those two atoms are 2.56 Å apart.", "energy_eV": {"HSE06": -12093.927}, "of_which_Kumagai_Oba_correction_eV": 0.151, "nearest_atoms": ["Li -0.74 -0.74 0.74", "Pt 0.74 0.74 -0.74", "Si 2.09 2.12 -2.08", "Si -0.71 -0.71 -1.92", "Si 1.92 -0.70 0.71", "Si -0.70 1.94 0.70", "Si -2.13 0.70 2.13", "Si 0.69 -2.13 2.14", "Si -2.14 -2.13 -0.68", "Si -0.72 -3.46 0.72", "Si -3.46 -0.71 0.72", "Si -0.72 -0.71 3.46"], "next_state_found": {"method": "HSE06, with r²SCAN's change to the finer mesh in its energy", "higher_by_eV": {"HSE06": 0.06}, "net_spin_μB": 0, "structure": "One Li lies between the sites, with 9 Si at 2.43 to 2.76 Å and 1 Pt at 2.63 Å. One Pt lies on a 4-fold site of Si, with 4 Si at 2.34 to 2.38 Å and 1 Li at 2.63 Å. Those two atoms are 2.63 Å apart."}}, {"method": "HSE06, with r²SCAN's change to the finer mesh in its energy", "charge": 0, "stable_for_fermi_levels_eV": [0.48, 0.87], "net_spin_μB": 1, "structure": "One Li lies between the sites, with 9 Si at 2.44 to 2.76 Å and 1 Pt at 2.50 Å. One Pt lies on a 4-fold site of Si, with 4 Si at 2.34 to 2.36 Å and 1 Li at 2.50 Å. Those two atoms are 2.50 Å apart. Its largest moments, in μB, are 0.24 on Pt, 0.17 on Si and 0.13 on Si.", "energy_eV": {"HSE06": -12093.447}, "of_which_Kumagai_Oba_correction_eV": 0, "nearest_atoms": ["Li -0.73 -0.72 0.72", "Pt 0.73 0.72 -0.72", "Si -0.67 1.94 0.70", "Si 2.05 2.12 -2.06", "Si 1.93 -0.62 0.79", "Si -0.77 -0.63 -1.95", "Si -2.16 -2.10 -0.70", "Si 0.69 -2.10 2.16", "Si -2.13 0.72 2.13", "Si -0.73 -3.41 0.73", "Si -3.47 -0.69 0.73", "Si -0.73 -0.69 3.48"], "next_state_found": {"method": "HSE06, with r²SCAN's change to the finer mesh in its energy", "higher_by_eV": {"HSE06": 0.06}, "net_spin_μB": 1, "structure": "One Li lies between the sites, with 9 Si at 2.43 to 2.77 Å and 1 Pt at 2.61 Å. One Pt lies on a 4-fold site of Si, with 4 Si at 2.32 to 2.36 Å and 1 Li at 2.61 Å. Those two atoms are 2.61 Å apart. Its largest moments, in μB, are 0.23 on Pt and 0.18 on Si."}}, {"method": "HSE06, with r²SCAN's change to the finer mesh in its energy", "charge": -1, "stable_for_fermi_levels_eV": [0.87, 1.14], "net_spin_μB": 2, "structure": "One Li lies between the sites, with 1 Pt at 2.45 Å and 9 Si at 2.45 to 2.77 Å. One Pt lies on a 4-fold site of Si, with 4 Si at 2.32 to 2.35 Å and 1 Li at 2.45 Å. Those two atoms are 2.45 Å apart. Its largest moments, in μB, are 0.50 on Pt, 0.20 on Si, 0.20 on Si, 0.10 on Si and 0.10 on Si.", "energy_eV": {"HSE06": -12092.577}, "of_which_Kumagai_Oba_correction_eV": 0.041, "nearest_atoms": ["Li 0.74 -0.69 0.69", "Pt -0.74 0.69 -0.69", "Si -1.87 2.13 -2.12", "Si -1.89 -0.75 0.75", "Si 0.71 2.00 0.60", "Si 0.72 -0.60 -2.00", "Si 2.17 0.76 2.06", "Si 2.17 -2.06 -0.75", "Si -0.63 -2.15 2.15", "Si 0.80 -0.69 3.41", "Si 0.80 -3.42 0.69", "Si 3.51 -0.68 0.68"], "next_state_found": {"method": "HSE06, with r²SCAN's change to the finer mesh in its energy", "higher_by_eV": {"HSE06": 0.03}, "net_spin_μB": 0, "structure": "One Li lies between the sites, with 9 Si at 2.43 to 2.82 Å and 1 Pt at 2.46 Å. One Pt lies on a 4-fold site of Si, with 4 Si at 2.32 to 2.35 Å and 1 Li at 2.46 Å. Those two atoms are 2.46 Å apart."}}, {"method": "HSE06, with r²SCAN's change to the finer mesh in its energy", "charge": -2, "stable_for_fermi_levels_eV": null, "net_spin_μB": 1, "structure": "One Pt lies on a 4-fold site of Si, with 4 Si at 2.30 to 2.32 Å and 1 Li at 2.42 Å. One Li lies between the sites, with 1 Pt at 2.42 Å and 9 Si at 2.46 to 2.75 Å. Those two atoms are 2.42 Å apart. Its largest moments, in μB, are 0.26 on Pt and 0.16 on Si.", "energy_eV": {"HSE06": -12091.2}, "of_which_Kumagai_Oba_correction_eV": 0.276}], "search": {"charges_tried": [-3, -2, -1, 0, 1, 2, 3, 4, 5], "r2SCAN_relaxations_in_the_small_cell": 441, "r2SCAN_relaxations_in_the_main_cell": 30, "HSE06_relaxations": 15}, "host_crystal": {"lattice": "relaxed in r²SCAN", "primitive_cell_Å": ["0.0000 2.7221 -2.7221", "-2.7221 -2.7221 0.0000", "0.0000 2.7221 2.7221"], "atoms_Å": ["Si -2.0415 0.6805 -2.0416", "Si -0.6805 2.0416 2.0416"], "static_permittivity_in_r2SCAN_xx_yy_zz": [11.7, 11.7, 11.7], "supercells": {"small": {"atoms": 64, "nearest_image_Å": 10.9}, "main": {"atoms": 216, "nearest_image_Å": 16.3, "matrix": [[-3, -6, -3], [-3, 0, 3], [-3, 0, -3]], "k_point": [0.23, -0.23, -0.25]}, "large": {"atoms": 512, "nearest_image_Å": 21.8}}}, "notes_on_the_results": {"notes_with_values_in_HSE06_unless_they_name_another_method": ["Pt_Si–Li_i(+1) has another spin within 0.1 eV, so its spin is undecided.", "Pt_Si–Li_i(0) has another spin within 0.1 eV, so its spin is undecided.", "Pt_Si–Li_i(-1) has another spin within 0.1 eV, so its spin is undecided.", "Pt_Si(0) has another spin within 0.1 eV, so its spin is undecided.", "Pt_Si(-1) has another spin within 0.1 eV, so its spin is undecided."]}, "run_times": ["search of many r²SCAN relaxations, four at a time, in the small cell, 13 runs (64 to 65 atoms): 363 to 1,106 s each on 16 vCPUs (AMD EPYC).", "r²SCAN relaxation, in the main cell, 31 runs: 70 to 502 s each on 8 vCPUs (AMD EPYC, Intel Xeon).", "HSE06 band edges, in the primitive cell (2 atoms): 7 s on 32 vCPUs (AMD EPYC).", "r²SCAN band edges, in the primitive cell, 2 runs (2 atoms): 6 to 14 s each on 32 vCPUs (AMD EPYC).", "HSE06 relaxation, in the main cell, 16 runs: 7 to 20 s each on one H100.", "r²SCAN single point, in the main cell on 2×2×2 k-points, 32 runs: 87 to 333 s each on 16 vCPUs (AMD EPYC).", "r²SCAN single point, in the main cell, 15 runs: 45 to 212 s each on 8 vCPUs (AMD EPYC).", "r²SCAN relaxation, in the large cell: 113 s on 32 vCPUs (AMD EPYC).", "r²SCAN relaxation, in the large cell, 4 runs: 10 to 18 s each on one H100."]}